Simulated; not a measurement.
{"formula": "GeAt4O12", "space_group": "P-1", "property": "point defect", "of": {"defect": "interstitial O"}, "method": {"name": "HSE06 supercell at one k-point, with the atoms held where r²SCAN left them after a search in PBEsol, and corrected for its size", "program": "VASP 6.6.1, with our DFT code for the band gap and the permittivities, and pydefect 0.10.1 for the correction", "known_error": "This sort of defect wasn't checked systematically, but donors' levels deeper than 0.1 eV were 0.3 eV from measured ones on average, and anion vacancies' 0.5 eV."}, "notes": ["Charges from +4 to −2 were calculated, in a supercell of 68 atoms whose images lie 10.1 Å apart. There, at one mean-value k-point, away from Γ, VASP relaxed 25 defect structures with PBEsol, and then, with r²SCAN, the best at each charge that the defect held. A relaxation stops, often at its first step in the second functional, once it is predicted to gain under 4 meV more in the first or 8 meV in the second, and that gain is counted. One that runs out of steps may have up to 50 meV left. The size correction (after Kumagai and Oba) uses a static permittivity of 14 to 34 by axis.", "Each charge's spin was chosen at a k-point that splits degenerate levels, and in PBEsol unless another came close there, so a higher one may be the true one. Only its likeliest places were calculated, so a lower one may have been missed. Only the nearest neighbours are listed, so longer bonds may be left out.", "The remaining notes are on the crystal's structure and ground state.", "Nearly all the compounds of At from which the hull is built are copies of like elements' compounds, so a missing competing phase is likelier than usual.", "Spin–orbit coupling, left out unless a result names it, is strong in At. In our r²SCAN tests it raised four astatides' formation energies by 0.2 eV per At atom, lowered KAtF₄'s by as much, and narrowed the astatides' gaps by up to 0.9 eV.", "The gap in r²SCAN is typically 20 to 30% too narrow, by our tests.", "With spin–orbit coupling a gap in r²SCAN is usually too narrow, so it needn't be nearer the real one than the gap without."], "caution": "Some of these results are doubtful; see the notes after them.", "structure": {"cell": {"a": 5.065, "b": 6.019, "c": 8.132, "alpha": 88.39, "beta": 87.1, "gamma": 89.83}, "sites": [["Ge", "1a", 0, 0, 0], ["At", "2i", 0.0113, 0.7181, 0.3345], ["At", "2i", 0.4894, 0.7794, 0.728], ["O", "2i", 0.1593, 0.2391, 0.8773], ["O", "2i", 0.1894, 0.0426, 0.1934], ["O", "2i", 0.179, 0.5712, 0.6087], ["O", "2i", 0.2694, 0.1092, 0.5484], ["O", "2i", 0.2723, 0.8001, 0.9319], ["O", "2i", 0.3437, 0.4954, 0.2167]], "relaxed_in": "r²SCAN", "starting_structure": "a guess, made by putting other elements into another crystal's structure, with its cell estimated from like compounds, by learned potentials and a fit to DFT's volumes"}, "values": {"host_band_gap_eV": 3.3, "stable_charges": null, "transition_levels": [{"charges": "+3/+1", "above_valence_band_eV": null, "below_conduction_band_eV": null}, {"charges": "+1/0", "above_valence_band_eV": 1.03, "below_conduction_band_eV": 2.27}, {"charges": "0/-2", "above_valence_band_eV": 1.76, "below_conduction_band_eV": 1.55}]}, "ground_state": {"method": "r²SCAN", "program": "our DFT code", "energy_above_hull_meV_per_atom": 58, "magnetic_order": "none"}, "notes_on_the_results": {"notes": ["VASP then ran HSE06 on seven of the defect's structures and on the perfect cell, with the atoms held. Those are the states that were stable in r²SCAN or might become so, and the hybrid hasn't tested any other charge. The valence-band top is the perfect cell's highest level, moved by r²SCAN's step from its k-point to the true top, and the gap of 3.3 eV is HSE06's by our DFT code. These values leave out spin–orbit coupling, which narrows the ground state's gap by 0.44 eV.", "The study in r²SCAN has these doubts. At a charge of +3, but for the move of the valence-band top to HSE06's, holes are bound hardly more deeply than in the perfect crystal, if at all, and may lie on the host. So that charge isn't counted. The closed shell at a charge of +2 came out unstable beside a stable open one, from whose structure it wasn't started. So a lower form or spin of it may have been missed, and its energy and levels aren't settled. Whether a charge more positive than +2 is stable isn't known, since that turns on an energy that this method can't give. The hybrid ran only on its structures, so a level beside a charge of +3 and +2 isn't settled here either.", "As the Fermi level rises through the gap, the defect's charge seems to go from +3 to +1, then 0, then −2. (+3/+1) isn't settled, and came out 0.66 eV above the valence-band top and 2.64 eV below the conduction-band bottom. It takes more than one electron at once (negative U), and there the charge +2 lies 0.34 eV higher. (+1/0) lies 1.03 eV above the valence-band top and 2.27 eV below the conduction-band bottom. (0/−2) lies 1.76 eV above the valence-band top and 1.55 eV below the conduction-band bottom. It takes more than one electron at once (negative U), and there the charge −1 lies 0.43 eV higher.", "Counting from the valence-band top, the study from r²SCAN's energies, in the same gap, has (+3/+1) at 0.76 eV; (+1/0) at 0.87 eV; (0/−2) at 1.65 eV. Not all of that study's levels are settled.", "At a charge of −2, it has 1 At at 1.98 Å and 1 O at 2.40 Å, and one O atom has moved 1.1 Å away from it. At a charge of 0, it has 1 O at 1.50 Å. At a charge of +1, with one unpaired electron and 94% of the atoms' spin on two O, it has 1 O at 1.34 Å. At a charge of +3, with one unpaired electron and 87% of the atoms' spin on two O, it has 1 O at 1.26 Å, and one O atom has moved 1.0 Å towards it.", "At a charge of +3, HSE06 leaves a force of 1.6 eV/Å, net of any in the perfect cell, on an atom, so that state might gain up to some tenths of an eV by relaxing.", "HSE06 often makes so wide a gap too narrow, by a few tenths of an eV or, in the widest, by over 2 eV, so levels may lie further from one edge or both than is given, and one just inside the true gap may be missed."]}, "run_times": {"this_property": ["Our DFT code, r²SCAN single point (17 atoms, 40 k-points): 19 s on 4 vCPUs (Intel Xeon).", "Our DFT code, HSE06 single point with band energies (17 atoms, 40 k-points, bands at 2 k-points): 2.3 min on 16 vCPUs (Intel Xeon).", "Our DFT code, r²SCAN single point with band energies (17 atoms, 80 k-points, bands at 4 k-points): 17 s on 16 vCPUs (Intel Xeon).", "Our DFT code, r²SCAN DFPT Γ-point phonons, permittivity and Born charges with their ground state (17 atoms, 72 k-points, 384-point k-mesh for the field's response in a reduced basis): 45 min on 16 vCPUs (Intel Xeon).", "pydefect, finite-size charge corrections, 32 runs: 2 to 4 s each on 4 vCPUs, summing to 75 s.", "Its runs, timed or not, include those on the perfect crystal, and the semilocal search for the defect's structures."]}}